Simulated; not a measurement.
{"material": "amorphous SiO₂/largely crystalline HfO₂ with an oxide layer of 75% B and 25% Sm", "family": "dipole layers between amorphous silica and largely crystalline hafnia", "design": {"dopant": "Sm", "codopant": "B", "share": 75}, "added_cations_1e14_per_cm2": {"B": 5.44, "Sm": 1.81}, "method": "Learned potentials made this structure. NEP89 quenched the two films, and PET-MAD relaxed them, and then, with every mass set to 25 u, melted the middle of the stack at 5000 K, held it at 3200 K for 4.5 ps, cooled it to 1400 K in 9 ps and then to 100 K, and relaxed it. r²SCAN in our DFT code at 500 eV (PAW, Γ point, dipole correction) then relaxed it for up to 12 steps, towards 0.12 eV/Å. Atoms tagged 0 stayed where the potentials put them, and those tagged 2 moved as one body. The undoped stacks' and crystalline oxides' values were calculated beforehand in our DFT code, with the same PAW files. A threshold shift is the vacuum step of a blank, which is the same stack with a layer of HfO₂, less this stack's. The learned potential is poor for open 4f shells, so it melted Y in place of Sm, and only the DFT relaxation tells the two apart. There Sm is trivalent, with its 4f electrons held in the core, so their levels are left out of the gap.", "check_against_measurements": "This method missed its check: for six elements, differences between mean shifts were 0.32 V off, where 0.25 was allowed and predicting no change gives 0.44. That supports a large change's direction, and not its size. The other quantities are unchecked. No measured shift was compared for B. No measured shift was compared for Sm.", "limits": "There is no silicon channel, gate metal or fixed charge, and the layer was put at the interface by hand. The potentials have no explicit long-range electrostatics. PET-MAD's energies favour large dipoles more than r²SCAN's do, so it probably exaggerates differences between layers. The slab's free faces can set its gap. The melt's height is fixed by an assumed volume for each oxide, which the added thickness mostly repeats.", "note": "This is one small glass. Its step scatters from glass to glass by 0.6 to 1.2 V, depending on the layer, so only the mean of many is a prediction. A state's shares are as our DFT code divides it among the atoms, and another division would give other shares.", "caution": "Some of these results are doubtful; see the notes after them.", "zero_of_the_shifts": "The blank only adds HfO₂ to HfO₂, which should shift nothing, yet its vacuum step lies 0.26 ± 0.05 V from that of the stack with no layer, for an unknown cause. So the zero of these shifts is unsure by about that much, and those from the blank were mostly more negative than the measured ones. This layer's mean shift is negative from the blank and positive from the stack with no layer, so the calculation doesn't show which way it moves a threshold.", "threshold_shift_of_all_cells_V": {"mean": -0.208, "standard_error": 0.078, "cells": 127, "mean_from_the_stack_with_no_layer": 0.052}, "r2SCAN": {"vacuum_step_hafnia_less_silica_eV": -1.068, "slab_gap_eV": 3.759, "highest_filled_state_shares": {"Si": 0.0, "O": 0.92, "Hf": 0.03, "B": 0.03, "Sm": 0.02}, "lowest_empty_state_shares": {"Si": 0.0, "O": 0.41, "Hf": 0.59, "B": 0.0, "Sm": 0.0}, "threshold_shift_V": -0.46, "largest_force_left_eV_per_angstrom": 0.068, "dopants": {"B": {"effective_coordination_number": 2.73, "oxygen_bond_angstrom": 1.35, "share_of_its_oxygens_on_Si": 0.18, "share_of_its_oxygens_on_Hf": 0.65}, "Sm": {"effective_coordination_number": 5.28, "oxygen_bond_angstrom": 2.331, "share_of_its_oxygens_on_Si": 0.27, "share_of_its_oxygens_on_Hf": 0.45}}, "Si_O_Si_bridges": 43, "oxygens_on_one_Si": 9, "O_O_bonds": 0}, "structure_from_the_learned_potentials": {"cell_angstrom": [10.5, 10.5, 29.0], "elements": "Si O O O O O O O O O Si O Si O O Si Si Si O O O O Si O O O O O Si O O Si O O O Si Si O O O O O O O O Si O Si O O Si Si Si O Si Si Si Si O O Si O O Si O O O Si O O Si O O O Hf Hf Hf O O Hf Hf O O O O Hf O O O Hf O O Hf O O O Hf O O Hf Hf Hf O Hf O O O O Hf O Hf O O O Hf Hf O O O O Hf O Hf O Hf O O O O Hf O O O O O O O Hf O O O O Hf Hf O B O O O Sm O O O B O O O B B O B Sm O B", "tags": "10111111100010110000100100100100111111000100100010111111100011001100011121121111111122221112121212122121122122222111212221212212122211211121122211111111111111111111", "positions_angstrom": [[6.572, 4.328, 11.997], [1.604, 3.578, 8.677], [8.955, 1.662, 9.732], [9.923, 0.199, 11.544], [6.97, 4.704, 13.475], [7.978, 9.696, 9.926], [7.414, 0.903, 11.758], [5.555, 5.366, 11.302], [5.446, 10.172, 10.743], [5.848, 6.997, 9.04], [1.526, 3.075, 7.144], [8.261, 9.441, 5.413], [8.994, 1.453, 11.331], [1.726, 1.472, 7.079], [9.08, 6.201, 12.31], [3.091, 5.949, 9.406], [8.939, 3.014, 6.059], [4.393, 4.19, 7.086], [9.164, 0.213, 7.536], [5.529, 4.785, 6.028], [3.448, 1.28, 10.182], [5.599, 0.946, 6.242], [9.341, 0.075, 5.918], [5.808, 9.11, 16.117], [7.541, 5.536, 7.597], [2.897, 3.779, 6.48], [3.125, 2.116, 12.793], [0.413, 10.182, 5.656], [8.28, 0.438, 8.856], [9.651, 5.158, 16.592], [4.138, 5.215, 8.319], [7.196, 8.347, 6.045], [2.386, 4.966, 10.489], [7.445, 9.185, 12.709], [0.682, 8.72, 10.431], [0.617, 9.654, 11.77], [1.8, 8.573, 9.243], [7.812, 4.315, 10.929], [1.435, 9.415, 7.896], [3.192, 10.084, 6.008], [8.231, 4.339, 5.356], [5.84, 2.872, 12.028], [5.116, 2.912, 7.782], [6.744, 0.899, 8.571], [8.41, 6.629, 9.773], [7.1, 5.345, 6.038], [7.702, 2.66, 7.083], [7.386, 6.855, 8.541], [3.056, 9.23, 10.01], [7.171, 6.848, 5.357], [1.159, 3.973, 10.166], [5.398, 6.771, 10.589], [2.463, 1.623, 11.452], [10.269, 4.748, 10.306], [4.157, 10.364, 9.787], [8.936, 5.506, 10.878], [6.953, 9.772, 11.202], [1.708, 10.411, 6.64], [7.702, 8.119, 7.574], [9.097, 1.572, 5.267], [6.354, 1.662, 12.944], [10.308, 7.19, 14.896], [4.488, 10.1, 8.237], [6.295, 1.896, 7.38], [2.034, 7.025, 8.749], [1.94, 0.126, 12.024], [5.653, 8.899, 6.063], [4.717, 10.113, 6.628], [10.487, 3.394, 6.57], [1.228, 2.574, 10.992], [8.93, 2.322, 14.023], [3.836, 6.93, 10.455], [4.787, 5.944, 23.732], [3.75, 5.58, 18.872], [7.693, 7.51, 19.597], [6.226, 9.448, 22.206], [10.466, 2.257, 18.447], [4.686, 5.745, 16.614], [2.756, 1.168, 15.726], [7.641, 0.919, 19.531], [2.81, 7.665, 19.349], [3.99, 9.474, 19.863], [6.415, 2.42, 20.172], [8.672, 2.789, 19.121], [2.345, 5.946, 23.681], [0.975, 2.447, 22.201], [10.038, 9.446, 23.732], [5.111, 0.697, 21.915], [5.809, 4.427, 18.212], [3.399, 0.448, 13.991], [0.336, 9.596, 16.252], [10.36, 7.697, 21.918], [5.327, 9.523, 18.222], [5.112, 7.696, 21.919], [9.323, 3.793, 14.685], [10.361, 4.197, 21.916], [0.25, 9.348, 18.188], [2.345, 2.447, 23.674], [9.482, 7.941, 18.773], [8.891, 4.195, 23.31], [6.228, 2.446, 22.211], [7.195, 4.211, 19.558], [10.038, 5.946, 23.732], [9.695, 9.436, 14.746], [6.393, 6.064, 20.145], [5.111, 4.195, 21.918], [2.387, 0.694, 21.719], [6.321, 7.327, 13.871], [0.976, 5.947, 22.206], [2.345, 9.45, 23.679], [3.639, 4.194, 23.307], [7.596, 2.449, 23.688], [7.639, 4.192, 21.725], [2.227, 6.51, 15.001], [2.529, 4.113, 19.647], [10.496, 5.965, 18.368], [7.639, 0.702, 21.726], [1.159, 2.314, 20.123], [7.638, 7.696, 21.724], [4.786, 9.446, 23.73], [3.639, 0.695, 23.304], [9.537, 0.379, 18.798], [6.225, 5.945, 22.208], [1.602, 0.886, 17.884], [3.64, 7.695, 23.308], [7.596, 9.45, 23.679], [6.742, 9.394, 19.993], [2.389, 4.198, 21.72], [1.431, 9.43, 19.866], [8.89, 7.696, 23.308], [10.039, 2.445, 23.73], [10.36, 0.696, 21.914], [1.32, 5.999, 20.061], [10.052, 2.749, 16.6], [4.786, 2.444, 23.733], [3.646, 2.509, 19.558], [7.331, 2.094, 14.142], [2.854, 0.704, 19.669], [7.596, 5.947, 23.681], [1.001, 4.139, 18.318], [1.327, 7.509, 17.957], [2.388, 7.696, 21.724], [0.976, 9.446, 22.204], [8.891, 0.696, 23.309], [5.311, 0.615, 13.492], [6.626, 8.059, 12.833], [9.267, 2.582, 12.428], [3.335, 9.081, 14.274], [0.289, 8.947, 13.148], [8.315, 6.048, 14.3], [3.897, 8.092, 17.739], [9.564, 0.913, 14.465], [8.122, 8.464, 15.673], [2.743, 0.822, 17.003], [3.823, 0.416, 17.732], [6.572, 0.581, 18.005], [6.191, 7.91, 11.465], [4.785, 5.263, 17.834], [7.002, 8.548, 16.442], [8.752, 5.624, 19.309], [9.717, 3.913, 16.037], [4.261, 7.527, 15.473], [6.931, 8.026, 17.771], [1.044, 6.884, 14.913]]}, "structure_after_r2SCAN": {"cell_angstrom": [10.5, 10.5, 29.0], "elements": "Si O O O O O O O O O Si O Si O O Si Si Si O O O O Si O O O O O Si O O Si O O O Si Si O O O O O O O O Si O Si O O Si Si Si O Si Si Si Si O O Si O O Si O O O Si O O Si O O O Hf Hf Hf O O Hf Hf O O O O Hf O O O Hf O O Hf O O O Hf O O Hf Hf Hf O Hf O O O O Hf O Hf O O O Hf Hf O O O O Hf O Hf O Hf O O O O Hf O O O O O O O Hf O O O O Hf Hf O B O O O Sm O O O B O O O B B O B Sm O B", "tags": "10111111100010110000100100100100111111000100100010111111100011001100011121121111111122221112121212122121122122222111212221212212122211211121122211111111111111111111", "positions_angstrom": [[6.687, 4.289, 12.038], [1.604, 3.578, 8.677], [9.012, 1.618, 9.75], [9.941, 0.078, 11.546], [7.154, 4.619, 13.504], [7.978, 9.669, 9.882], [7.484, 0.874, 11.741], [5.669, 5.334, 11.336], [5.469, 10.145, 10.746], [5.848, 6.997, 9.04], [1.526, 3.075, 7.144], [8.261, 9.441, 5.413], [9.073, 1.377, 11.348], [1.726, 1.472, 7.079], [9.216, 6.18, 12.28], [3.124, 5.934, 9.426], [8.939, 3.014, 6.059], [4.393, 4.19, 7.086], [9.164, 0.213, 7.536], [5.529, 4.785, 6.028], [3.471, 1.254, 10.15], [5.599, 0.946, 6.242], [9.341, 0.075, 5.918], [6.438, 8.994, 16.107], [7.541, 5.536, 7.597], [2.897, 3.779, 6.48], [3.236, 2.046, 12.761], [0.413, 10.182, 5.656], [8.28, 0.438, 8.856], [10.382, 4.958, 16.587], [4.138, 5.215, 8.319], [7.196, 8.347, 6.045], [2.418, 4.943, 10.499], [7.549, 9.147, 12.641], [0.707, 8.67, 10.372], [0.69, 9.594, 11.708], [1.838, 8.548, 9.21], [7.911, 4.262, 10.954], [1.435, 9.415, 7.896], [3.192, 10.084, 6.008], [8.231, 4.339, 5.356], [5.952, 2.838, 12.106], [5.116, 2.912, 7.782], [6.744, 0.899, 8.571], [8.404, 6.601, 9.776], [7.1, 5.345, 6.038], [7.702, 2.66, 7.083], [7.386, 6.855, 8.541], [3.097, 9.174, 9.998], [7.171, 6.848, 5.357], [1.194, 3.956, 10.171], [5.449, 6.724, 10.603], [2.513, 1.597, 11.436], [10.312, 4.743, 10.259], [4.181, 10.333, 9.789], [8.993, 5.488, 10.858], [6.985, 9.744, 11.18], [1.708, 10.411, 6.64], [7.702, 8.119, 7.574], [9.097, 1.572, 5.267], [6.508, 1.615, 12.979], [10.834, 7.022, 14.823], [4.488, 10.1, 8.237], [6.295, 1.896, 7.38], [2.092, 7.004, 8.734], [1.973, 0.101, 11.959], [5.653, 8.899, 6.063], [4.717, 10.113, 6.628], [10.487, 3.394, 6.57], [1.279, 2.566, 11.006], [9.126, 2.136, 14.092], [3.882, 6.869, 10.51], [5.704, 5.832, 23.676], [4.627, 5.396, 18.764], [8.499, 7.407, 19.538], [7.143, 9.335, 22.149], [11.31, 2.161, 18.344], [5.563, 5.678, 16.527], [3.363, 1.107, 15.711], [8.49, 0.799, 19.458], [3.569, 7.586, 19.355], [4.823, 9.429, 19.846], [7.302, 2.319, 20.111], [9.505, 2.685, 18.946], [3.263, 5.834, 23.625], [1.893, 2.334, 22.144], [10.955, 9.334, 23.676], [6.028, 0.585, 21.858], [6.738, 4.36, 18.093], [3.585, 0.359, 13.915], [0.9, 9.486, 16.198], [11.277, 7.584, 21.861], [6.096, 9.449, 18.191], [6.03, 7.583, 21.863], [9.56, 3.549, 14.85], [11.279, 4.085, 21.86], [1.038, 9.233, 18.138], [3.263, 2.334, 23.617], [10.242, 7.845, 18.658], [9.809, 4.082, 23.253], [7.146, 2.334, 22.154], [8.069, 4.099, 19.48], [10.955, 5.833, 23.676], [10.153, 9.27, 14.78], [7.25, 5.94, 20.094], [6.029, 4.083, 21.862], [3.304, 0.582, 21.662], [6.56, 7.245, 13.827], [1.894, 5.835, 22.15], [3.263, 9.338, 23.623], [4.556, 4.081, 23.25], [8.514, 2.336, 23.632], [8.557, 4.079, 21.669], [2.712, 6.239, 15.043], [3.392, 4.003, 19.573], [11.313, 5.831, 18.284], [8.556, 0.589, 21.669], [2.021, 2.2, 20.045], [8.556, 7.584, 21.668], [5.704, 9.333, 23.673], [4.557, 0.582, 23.248], [10.382, 0.278, 18.797], [7.143, 5.832, 22.152], [2.37, 0.69, 17.863], [4.558, 7.582, 23.251], [8.513, 9.337, 23.623], [7.592, 9.293, 19.953], [3.306, 4.085, 21.664], [2.252, 9.286, 19.839], [9.808, 7.583, 23.252], [10.957, 2.332, 23.673], [11.277, 0.583, 21.858], [2.198, 5.898, 19.993], [10.982, 2.606, 16.457], [5.704, 2.331, 23.676], [4.502, 2.394, 19.471], [7.518, 1.962, 14.179], [3.67, 0.619, 19.618], [8.514, 5.835, 23.625], [1.828, 4.031, 18.27], [2.11, 7.407, 17.905], [3.306, 7.583, 21.667], [1.894, 9.334, 22.148], [9.809, 0.583, 23.252], [5.482, 0.52, 13.454], [6.79, 8.001, 12.787], [9.417, 2.45, 12.49], [3.579, 8.995, 14.228], [0.501, 8.824, 13.074], [8.618, 5.906, 14.371], [4.644, 7.996, 17.767], [9.778, 0.728, 14.522], [8.629, 8.155, 15.557], [3.487, 0.704, 16.962], [4.607, 0.325, 17.629], [7.422, 0.438, 17.935], [6.244, 7.877, 11.454], [5.669, 5.162, 17.737], [7.578, 8.346, 16.409], [9.621, 5.53, 19.297], [10.363, 3.714, 16.017], [4.727, 7.434, 15.422], [7.614, 7.881, 17.74], [1.547, 6.655, 14.883]]}, "notes_on_the_results": {"known_limit": "Where our DFT code holds a lanthanide's 4f shell in the core, it uses pslibrary's PAW files with an added f projector. That projector was set by agreement with VASP, so a repeat in VASP isn't wholly independent. "}, "run_times": ["melt and quench of 2 cells with the learned potential PET-MAD, 64 runs (164 atoms): 2,184 to 7,458 s each on 4 vCPUs (AMD EPYC, Intel Xeon).", "r²SCAN relaxation in our DFT code, 128 runs (164 atoms): 127 to 865 s each on 16 vCPUs (AMD EPYC, Intel Xeon).", "HSE06 single point in our DFT code, 4 runs (164 atoms): 640 to 742 s each on 16 vCPUs (AMD EPYC, Intel Xeon)."]}